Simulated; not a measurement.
{"property": "adsorption energy", "adsorbate": "MeOH", "adsorbate_name": "methanol", "adsorbate_formula": "CH4O", "surface": "bare TiC(100)", "series": ["Adsorption of water and the alcohols, ROH, on bare TiC(100), changing the group R", "Adsorption of MeOH on the bare (100) faces of cubic nitrides and carbides, changing the compound"], "definition": "The energy of the slab with one adsorbate, less those of the relaxed clean slab and the free adsorbate, so that a negative one means binding. It has no zero-point, thermal or spin–orbit term.", "method": "Plane-wave PAW DFT, with a dipole correction and Gaussian smearing of 0.2 eV, extrapolated to none. r²SCAN+rVV10 relaxed the slabs at a cutoff of 570 eV with a shifted 2×2 mesh, and their energies are single points with a Γ-centred 3×3 mesh. rev-vdW-DF2, vdW-DF2 and RPBE each relaxed the lowest structure and its references again, with no search of its own (so a looser form may be lower in it) and with the slab scaled to its own lattice, at 510 eV (570 for vdW-DF2). The free adsorbate is in a box, at Γ with 0.01 eV of smearing. The DFT code's cutoffs are the middle of a smooth edge, and its single points have its search for lower electronic states. The slab's runs have no spin.", "slab": "The slab was cut from the bulk crystal, with 4 atomic layers. The lowest 2 are held at the bulk's places. Its cell has 52 Ti and 52 C, and one adsorbate on one side, which is 0.82 per nm².", "search": "The learned potential PET-MAD with D3 and another learned potential proposed poses from 208 starts and 48 further moves. DFT took a few steps in 10 trials, and went on to relax 2. The search was for the whole molecule, and didn't look for its reactions, whose products may lie much lower. Starts were put in contact, so a barrier may lie between the gas and a structure here.", "known_errors": "Against 5 measured energies of small molecules on RuO₂, IrO₂ and TiN, r²SCAN+rVV10 failed our check. It missed them by 0.47 eV on average (41% of their mean), mostly binding too strongly. The other methods' errors in the energies were 31% in rev-vdW-DF2, 17% in vdW-DF2 and 36% in RPBE. Against the RPA on its own structures, on Cu, Ru, Mo and TiN, r²SCAN+rVV10 bound molecules more strongly by 0.42 eV on average (44%, in 38 cases), and atoms and radicals by 0.45 eV (12%, in 17). rev-vdW-DF2 did so by 21% and 13%. In 70 random cases, two searches that were at least as thorough as this one differed by over 0.05 eV in five (by up to 1.2 eV, or about 50%), and in a sixth only one of them found a minimum with the molecule whole. So a lower structure is missed in a few per cent or more. In 25 cases, 1.3 to 2 times the area moved the energy by 0.02 eV on average (1%), and 0.19 at most. On ten metallic faces two more held layers moved CO's and O's energies by 0.06 eV on average (2%), and by 0.13 at most.", "adsorption_energy_eV": {"r²SCAN+rVV10": -0.84, "rev-vdW-DF2": -0.74, "vdW-DF2": -0.67, "RPBE": -0.23}, "agreement": "The 4 functionals agree on the sign. They span 0.61 eV, or 73% of r²SCAN+rVV10's value.", "in_r²SCAN+rVV10": {"geometry": {"about": "A bond here is a distance within 0.4 Å of the sum of two covalent radii, or 0.3 Å with H.", "binding": "Its O is bonded to 1 Ti of the surface.", "bonds_to_the_surface": {"adsorbate O (which had bonds to 1 C and 1 H) to surface Ti (which had 5 C among its neighbours)": {"ang": [2.25], "bond_index_ICOBI": [0.24]}}, "height_of_its_lowest_O_over_the_outermost_C_and_Ti_ang": 2.28, "its_most_changed_bonds_free_and_adsorbed_ang": {"C–O": [[1.42, 1.433]], "O–H": [[0.96, 0.967]], "C–H": [[1.095, 1.091], [1.095, 1.093], [1.088, 1.088]]}, "angles_free_and_adsorbed_deg": {"at its bonded O": [[108.1], [110.2]]}, "largest_move_in_the_slab_but_for_H_ang": {"Ti": 0.09}, "shortest_distance_to_its_periodic_images_ang": 8.52}, "parts_of_the_energy_eV": {"straining_the_slab": 0.06, "straining_the_adsorbate": 0.01, "joining_the_two_in_those_shapes": -0.91}, "rVV10's_term_within_the_whole_eV": -0.2, "bader_charges_e": {"net_on_the_adsorbate's_atoms": -0.01, "at_its_closest_bonds_before_and_after": {"adsorbate O (which had bonds to 1 C and 1 H)": [-1.11, -1.17], "surface Ti (which had 5 C among its neighbours)": [1.78, 1.84]}}, "dipole_of_the_free_adsorbate_debye": 1.6, "work_function_clean_and_covered_eV": [4.51, 3.97], "d_band_centre_of_the_clean_site_from_the_fermi_level_eV": {"Ti": 1.78}, "vibrations": {"about": "Harmonic and unscaled. The slab is fixed but for atoms bonded to the adsorbate (unless 6.5 or more times as heavy as their partner), so some modes are partly the slab's. The zero-point change is with all of it fixed. The adsorbed list has only modes with over 12% of their kinetic energy on the adsorbate. Modes against the surface are rough, and those under 100 cm⁻¹ aren't listed.", "free_per_cm": [3829, 3113, 3035, 2982, 1507, 1494, 1472, 1373, 1172, 1082, 1041, 301], "adsorbed_per_cm": [3717, 3127, 3088, 3008, 1500, 1481, 1453, 1339, 1169, 1073, 1020, 503, 313, 238, 178, 169, 116], "change_of_zero_point_energy_on_adsorption_eV": 0.06}, "structure": {"about": "In Å, from the slab's nearest atom, with z along the outward normal.", "cell_ang": [[11.016, 0.0, 0.0], [0.0, 11.016, 0.0], [0.0, 0.0, 24.0]], "adsorbate": ["C -0.97 0.39 3.11", "O 0.04 -0.15 2.24", "H -1.95 0.00 2.85", "H -0.72 0.18 4.15", "H -0.96 1.47 2.94", "H 0.07 -1.11 2.34"], "nearest_atoms_of_the_slab": ["Ti 0.00 0.00 0.00", "C 0.43 -2.14 0.03", "C -2.13 -0.44 0.01", "C -0.43 2.12 0.02", "C 2.13 0.42 0.00", "Ti -1.70 -2.56 -0.10", "Ti -2.55 1.69 -0.10", "Ti 2.55 -1.71 -0.10", "Ti -4.24 -0.86 -0.10", "Ti 1.70 2.54 -0.09"]}}, "as_the_other_functionals_relaxed_it": {"rev-vdW-DF2": {"lattice_longer_by_percent": 0.0, "bond_from_its_O_to_Ti_ang": 2.27}, "vdW-DF2": {"lattice_longer_by_percent": 2.0, "bond_from_its_O_to_Ti_ang": 2.33}, "RPBE": {"lattice_longer_by_percent": 0.9, "bond_from_its_O_to_Ti_ang": 2.43}}, "orbital_levels_from_the_vacuum_eV": {"about": "An empty level within 1.2 eV of the vacuum is left out.", "r²SCAN+rVV10": {"free_adsorbate": {"highest_filled": -6.6}}}, "runs_below": "They are those on the slab with its adsorbate, and any that ran out of memory. The references' had like inputs, and are left out with their warnings. The first steps were stopped after six on purpose, which the DFT code can call a failure.", "run_times": ["relaxations with a learned potential, and not DFT (110 atoms): 22 s on one shared H100.", "search for poses with the learned potential PET-MAD-S 1.6.0 and D3 (110 atoms): 1,000 s on 16 vCPUs (AMD EPYC).", "r²SCAN+rVV10 first steps from several poses in the DFT code, 3 runs (110 atoms): 894 to 2,418 s each on 8 vCPUs (AMD EPYC, Intel Xeon).", "r²SCAN+rVV10 relaxation (110 atoms): 378 s on 8 vCPUs (AMD EPYC).", "r²SCAN+rVV10 forces at displaced structures, for vibrations, in the DFT code (110 atoms): 4,735 s on 8 vCPUs (Intel Xeon).", "run in the DFT code that needed more memory, 2 runs: 390 to 790 s each on 8 vCPUs (AMD EPYC, Intel Xeon).", "r²SCAN+rVV10 single point (110 atoms): 566 s on 16 vCPUs (Intel Xeon).", "rev-vdW-DF2 relaxation (110 atoms): 139 s on 8 vCPUs (AMD EPYC).", "rev-vdW-DF2 single point (110 atoms): 174 s on 8 vCPUs (Intel Xeon).", "vdW-DF2 relaxation (110 atoms): 536 s on 8 vCPUs (AMD EPYC).", "vdW-DF2 single point (110 atoms): 259 s on 8 vCPUs (Intel Xeon).", "RPBE relaxation (110 atoms): 419 s on 8 vCPUs (Intel Xeon).", "RPBE single point (110 atoms): 160 s on 8 vCPUs (AMD EPYC)."]}